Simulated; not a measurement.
{"formula": "Fe3Si", "space_group": "P6_3/mmc", "property": "electric field gradients and quadrupole couplings", "method": {"name": "r²SCAN", "program": "dft", "known_error": "In our tests on 74 crystals, none a known magnet or with a U, 83 quadrupole couplings lay typically 10% from the measured ones, but small ones can be far off, and in four salts with nearly degenerate d orbitals Fe's Mössbauer splittings were mostly 1.6 to 3 times too large."}, "notes": ["The gradients are for atoms at rest. Vzz is the tensor's principal value of largest size.", "The gradients are those of the magnetic state, whose order, uneven filling of the orbitals or slight distortion can give a site a gradient or an asymmetry that the structure's symmetry forbids. Where it makes a site's atoms differ, the largest is given.", "The remaining notes are on the crystal's structure and ground state.", "r²SCAN puts the magnetic metals Cr, Fe and Co too low in energy beside many of their compounds, so one that has been made can seem unstable, most of all where that element is among its competing phases.", "r²SCAN can give a metal moments that are too large, or that the real one lacks, and can choose the wrong order."], "caution": "Some of these results are doubtful; see the notes after them.", "structure": {"cell": {"a": 5.047, "c": 4.154}, "sites": [["Fe", "6h", 0.8352, 0.6704, 0.25], ["Si", "2c", "1/3", "2/3", 0.25]], "relaxed_in": "r²SCAN", "starting_structure": "a calculated one from the Open Quantum Materials Database"}, "values": {"sites": {"Fe": {"Vzz_1e21_V_per_m2": 2.59, "asymmetry": 0.22, "Vzz_axis": "at right angles to c (towards a neighbouring Si)"}, "Si": {"Vzz_1e21_V_per_m2": -0.44, "asymmetry": 0.0}}}, "ground_state": {"method": "r²SCAN", "program": "dft", "energy_above_hull_meV_per_atom": 60, "magnetic_order": "ferromagnetic"}, "notes_on_the_results": {"notes": ["By Löwdin's projections, Fe's d orbitals hold 6.83 electrons, and dxy + dx²−y² − (dxz + dyz)/2 − dz² is +0.05, with z along the axis of Vzz. These counts move charge from anions to cations, so they compare only between sites with like neighbours, and to about 0.03 electron. A positive imbalance makes Vzz more positive, but uneven p orbitals, which aren't counted, often outweigh it.", "At Si, a coarser mesh of k-points may change the gradient by up to a quarter, or by 0.04 × 10²¹ V/m² where it is small.", "The remaining notes are on the crystal's structure and ground state.", "The search of magnetic orders also led to another form, with space group Cmcm and 11.51 Å³ per atom, which is 26 meV per atom lower.", "The crystal lies 60 meV per atom above another structure of this formula, one from our own calculations in space group Pm-3n.", "Another structure of this formula, a measured one (COD 9015475) in space group Fm-3m, lies 44 meV per atom below the crystal."]}, "run_times": {"this_property": ["r²SCAN single point with electric field gradients, 2 runs (8 atoms, spin-polarised): 21 s (2,535 k-points) and 35 s (5,120 k-points) on 16 vCPUs (AMD EPYC).", "r²SCAN single point (8 atoms, 1,200 k-points, spin-polarised): 53 s on 4 vCPUs (AMD EPYC).", "Together these used 18 vCPU-minutes."]}}